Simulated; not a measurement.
{"material": "amorphous Mg₀.₇P₀.₃O₁.₄₅ on GaN", "family": "amorphous insulators on GaN and silicon carbide", "design": {"channel": "GaN", "host": "Mg", "guest": "P", "share": 0.3, "nitrogen": 0}, "what": "one periodic stack of amorphous Mg₀.₇P₀.₃O₁.₄₅ and GaN(0001), with two interfaces", "formula": "Ga120Mg37H18N120O86P16", "method": "Quenched from the melt with the learned potential PET-MAD, and partly relaxed in r²SCAN with the channel's inner planes held. The barriers use this stack's line-up, HSE06 edges for the channel, and dielectric-dependent PBE0 edges for the vibrating glass. The channel is two mirrored halves, whose backs are capped with hydrogen and face each other across a gap.", "check_against_measurements": {"summary": "Barriers for holes were compared with 18 photoemission values from three groups, mostly of simple oxides on GaN. A change of insulator within one group's values was 0.63 eV off, against 1.03 eV for predicting no change, but among the metal oxides alone it was hardly better than predicting no change. Barriers for electrons failed the same check (1.6 eV off, no better than no change), and oxynitrides, the interface's own dipole and the other properties are unchecked.", "properties": {"barrier for holes": {"bar": "missed, with an error in a change of 0.63 eV, where 0.5 was allowed and predicting no change gives 1.03", "least_change_taken_as_resolved": "0.65 eV"}}, "failed": {"barrier for electrons": "an error in a change of 1.63 eV, against a bar of 0.50 and 1.60 for predicting no change"}}, "known_limit": "Against 12 measured cases on GaN and SiC, ten of this method's conduction edges were within about 0.8 eV, as often high as low. MgO's was about 3 eV too low, and that of an oxide of Al and Ti 1.5 eV too high. So a change in the barrier for electrons between insulators was no better than predicting none.", "caveats": ["By our own rule, a cell is partly crystallised if its cations' strongest Bragg peak is over half a perfect crystal's. Glassy ones have 0.15 to 0.4 of it, and some lie between.", "The hybrid's gaps of these glasses can miss those of real films by about 2 eV either way. Silica's is 9.9 eV against a measured 8.9 (Afanas'ev and Stesmans, 2000), and MgO's barriers on GaN are 2.3 eV for holes and 0.1 for electrons, against a measured 1.2 and 2.8 (Supardan and colleagues, 2019)."], "why_null": "On GaN, this method put the conduction edge about 3 eV too low for MgO, and 1.5 eV too high for an oxide of Al and Ti, so it gives no barrier for electrons for insulators like those.", "against_photoemission": "This very pair wasn't compared. In the check's MgO on GaN, the insulator's conduction edge over the channel's valence edge is 2.91 eV below one group's measured value, and the barrier for holes is 1.12 eV above one group's measured value. This design may miss by another amount.", "quench_ps": 13.8, "partly_crystallised": false, "strongest_bragg_peak_of_the_cations": 0.187, "barriers_ev": {"electrons": null, "holes": 1.284}, "r2scan_gap_at_one_k_point_ev": 1.481, "largest_force_left_ev_angstrom": 0.1, "structure_from_learned_potential": {"lattice_angstrom": [[9.567, 5.524, 0.0], [-9.567, 5.524, 0.0], [0.0, 0.0, 47.248]], "sites_fractional": [["Ga", 0.9992, 0.5024, 0.597], ["Ga", 0.1731, 0.8352, 0.5948], ["Ga", 0.9999, 0.0003, 0.5952], ["Ga", 0.1633, 0.3316, 0.5961], ["Ga", 0.3345, 0.6679, 0.596], ["Ga", 0.3289, 0.1635, 0.596], ["Ga", 0.5007, 0.4987, 0.5867], ["Ga", 0.6676, 0.8351, 0.5907], ["Ga", 0.5015, 0.0009, 0.5909], ["Ga", 0.6621, 0.3315, 0.596], ["Ga", 0.8383, 0.6648, 0.5955], ["Ga", 0.8324, 0.1656, 0.5903], ["N", 0.1672, 0.6638, 0.5812], ["N", 0.3357, 0.0019, 0.58], ["N", 0.1653, 0.168, 0.5809], ["N", 0.3334, 0.5002, 0.581], ["N", 0.4989, 0.8315, 0.5793], ["N", 0.4962, 0.3299, 0.5801], ["N", 0.6699, 0.6672, 0.581], ["N", 0.8348, 0.9998, 0.5787], ["N", 0.6661, 0.169, 0.5795], ["N", 0.8308, 0.4964, 0.5811], ["N", 0.0033, 0.8332, 0.581], ["N", 0.9988, 0.3356, 0.5812], ["Ga", 0.1661, 0.666, 0.5398], ["Ga", 0.3326, 1.0, 0.5389], ["Ga", 0.1664, 0.1669, 0.5398], ["Ga", 0.3311, 0.5, 0.5388], ["Ga", 0.4988, 0.8324, 0.5383], ["Ga", 0.4994, 0.3303, 0.5385], ["Ga", 0.6693, 0.6679, 0.5382], ["Ga", 0.835, 0.0006, 0.538], ["Ga", 0.6666, 0.1677, 0.5384], ["Ga", 0.8335, 0.4993, 0.5399], ["Ga", 0.0009, 0.8336, 0.5397], ["Ga", 0.0007, 0.3351, 0.5394], ["N", 0.0, 0.5, 0.5253], ["N", 0.1667, 0.8333, 0.5253], ["N", 0.0, 0.0, 0.5253], ["N", 0.1667, 0.3333, 0.5253], ["N", 0.3333, 0.6667, 0.5253], ["N", 0.3333, 0.1667, 0.5253], ["N", 0.5, 0.5, 0.5253], ["N", 0.6667, 0.8333, 0.5253], ["N", 0.5, 0.0, 0.5253], ["N", 0.6667, 0.3333, 0.5253], ["N", 0.8333, 0.6667, 0.5253], ["N", 0.8333, 0.1667, 0.5253], ["Ga", 0.0, 0.5, 0.4839], ["Ga", 0.1667, 0.8333, 0.4839], ["Ga", 0.0, 0.0, 0.4839], ["Ga", 0.1667, 0.3333, 0.4839], ["Ga", 0.3333, 0.6667, 0.4839], ["Ga", 0.3333, 0.1667, 0.4839], ["Ga", 0.5, 0.5, 0.4839], ["Ga", 0.6667, 0.8333, 0.4839], ["Ga", 0.5, 0.0, 0.4839], ["Ga", 0.6667, 0.3333, 0.4839], ["Ga", 0.8333, 0.6667, 0.4839], ["Ga", 0.8333, 0.1667, 0.4839], ["N", 0.1667, 0.6667, 0.4703], ["N", 0.3333, 1.0, 0.4703], ["N", 0.1667, 0.1667, 0.4703], ["N", 0.3333, 0.5, 0.4703], ["N", 0.5, 0.8333, 0.4703], ["N", 0.5, 0.3333, 0.4703], ["N", 0.6667, 0.6667, 0.4703], ["N", 0.8333, 1.0, 0.4703], ["N", 0.6667, 0.1667, 0.4703], ["N", 0.8333, 0.5, 0.4703], ["N", 0.0, 0.8333, 0.4703], ["N", 1.0, 0.3333, 0.4703], ["Ga", 0.1667, 0.6667, 0.4289], ["Ga", 0.3333, 1.0, 0.4289], ["Ga", 0.1667, 0.1667, 0.4289], ["Ga", 0.3333, 0.5, 0.4289], ["Ga", 0.5, 0.8333, 0.4289], ["Ga", 0.5, 0.3333, 0.4289], ["Ga", 0.6667, 0.6667, 0.4289], ["Ga", 0.8333, 1.0, 0.4289], ["Ga", 0.6667, 0.1667, 0.4289], ["Ga", 0.8333, 0.5, 0.4289], ["Ga", 0.0, 0.8333, 0.4289], ["Ga", 1.0, 0.3333, 0.4289], ["N", 0.0, 0.5, 0.4154], ["N", 0.1667, 0.8333, 0.4154], ["N", 0.0, 0.0, 0.4154], ["N", 0.1667, 0.3333, 0.4154], ["N", 0.3333, 0.6667, 0.4154], ["N", 0.3333, 0.1667, 0.4154], ["N", 0.5, 0.5, 0.4154], ["N", 0.6667, 0.8333, 0.4154], ["N", 0.5, 0.0, 0.4154], ["N", 0.6667, 0.3333, 0.4154], ["N", 0.8333, 0.6667, 0.4154], ["N", 0.8333, 0.1667, 0.4154], ["Ga", 0.0, 0.5, 0.374], ["Ga", 0.1667, 0.8333, 0.374], ["Ga", 0.0, 0.0, 0.374], ["Ga", 0.1667, 0.3333, 0.374], ["Ga", 0.3333, 0.6667, 0.374], ["Ga", 0.3333, 0.1667, 0.374], ["Ga", 0.5, 0.5, 0.374], ["Ga", 0.6667, 0.8333, 0.374], ["Ga", 0.5, 0.0, 0.374], ["Ga", 0.6667, 0.3333, 0.374], ["Ga", 0.8333, 0.6667, 0.374], ["Ga", 0.8333, 0.1667, 0.374], ["N", 0.1667, 0.6667, 0.3604], ["N", 0.3333, 1.0, 0.3604], ["N", 0.1667, 0.1667, 0.3604], ["N", 0.3333, 0.5, 0.3604], ["N", 0.5, 0.8333, 0.3604], ["N", 0.5, 0.3333, 0.3604], ["N", 0.6667, 0.6667, 0.3604], ["N", 0.8333, 1.0, 0.3604], ["N", 0.6667, 0.1667, 0.3604], ["N", 0.8333, 0.5, 0.3604], ["N", 0.0, 0.8333, 0.3604], ["N", 1.0, 0.3333, 0.3604], ["H", 0.3333, 1.0, 0.3388], ["H", 0.1667, 0.1667, 0.3388], ["H", 0.3333, 0.5, 0.3388], ["H", 0.5, 0.8333, 0.3388], ["H", 0.6667, 0.6667, 0.3388], ["H", 0.6667, 0.1667, 0.3388], ["H", 0.8333, 0.5, 0.3388], ["H", 0.0, 0.8333, 0.3388], ["H", 1.0, 0.3333, 0.3388], ["Ga", 0.9998, 0.4969, 0.0002], ["Ga", 0.184, 0.8314, 0.9999], ["Ga", 0.0059, 0.9972, 0.0004], ["Ga", 0.1658, 0.3297, 0.0026], ["Ga", 0.3375, 0.6648, 0.0024], ["Ga", 0.3538, 0.1679, 0.998], ["Ga", 0.5008, 0.5029, 0.0031], ["Ga", 0.674, 0.8521, 0.9963], ["Ga", 0.5177, 0.0194, 0.9968], ["Ga", 0.6635, 0.3226, 0.9957], ["Ga", 0.8352, 0.6683, 0.0062], ["Ga", 0.8189, 0.154, 0.001], ["N", 0.1674, 0.6609, 0.0136], ["N", 0.3368, 0.9969, 0.014], ["N", 0.1764, 0.1642, 0.0117], ["N", 0.3323, 0.498, 0.0156], ["N", 0.5023, 0.8362, 0.0122], ["N", 0.5076, 0.3407, 0.0131], ["N", 0.6691, 0.674, 0.0128], ["N", 0.8426, 0.0001, 0.014], ["N", 0.6726, 0.1774, 0.0164], ["N", 0.8315, 0.498, 0.0121], ["N", 0.011, 0.83, 0.0127], ["N", 0.9944, 0.3258, 0.0121], ["Ga", 0.1667, 0.6664, 0.0552], ["Ga", 0.3347, 0.0001, 0.0547], ["Ga", 0.1689, 0.1658, 0.0543], ["Ga", 0.3332, 0.5002, 0.0563], ["Ga", 0.5016, 0.8356, 0.0539], ["Ga", 0.5016, 0.3332, 0.0546], ["Ga", 0.6658, 0.6685, 0.0552], ["Ga", 0.8337, 0.9996, 0.055], ["Ga", 0.6664, 0.1677, 0.0558], ["Ga", 0.8316, 0.4967, 0.0547], ["Ga", 0.0032, 0.8343, 0.0554], ["Ga", 0.998, 0.3314, 0.0547], ["N", 0.0, 0.5, 0.0685], ["N", 0.1667, 0.8333, 0.0685], ["N", 0.0, 0.0, 0.0685], ["N", 0.1667, 0.3333, 0.0685], ["N", 0.3333, 0.6667, 0.0685], ["N", 0.3333, 0.1667, 0.0685], ["N", 0.5, 0.5, 0.0685], ["N", 0.6667, 0.8333, 0.0685], ["N", 0.5, 0.0, 0.0685], ["N", 0.6667, 0.3333, 0.0685], ["N", 0.8333, 0.6667, 0.0685], ["N", 0.8333, 0.1667, 0.0685], ["Ga", 0.0, 0.5, 0.1099], ["Ga", 0.1667, 0.8333, 0.1099], ["Ga", 0.0, 0.0, 0.1099], ["Ga", 0.1667, 0.3333, 0.1099], ["Ga", 0.3333, 0.6667, 0.1099], ["Ga", 0.3333, 0.1667, 0.1099], ["Ga", 0.5, 0.5, 0.1099], ["Ga", 0.6667, 0.8333, 0.1099], ["Ga", 0.5, 0.0, 0.1099], ["Ga", 0.6667, 0.3333, 0.1099], ["Ga", 0.8333, 0.6667, 0.1099], ["Ga", 0.8333, 0.1667, 0.1099], ["N", 0.1667, 0.6667, 0.1235], ["N", 0.3333, 1.0, 0.1235], ["N", 0.1667, 0.1667, 0.1235], ["N", 0.3333, 0.5, 0.1235], ["N", 0.5, 0.8333, 0.1235], ["N", 0.5, 0.3333, 0.1235], ["N", 0.6667, 0.6667, 0.1235], ["N", 0.8333, 1.0, 0.1235], ["N", 0.6667, 0.1667, 0.1235], ["N", 0.8333, 0.5, 0.1235], ["N", 0.0, 0.8333, 0.1235], ["N", 1.0, 0.3333, 0.1235], ["Ga", 0.1667, 0.6667, 0.1649], ["Ga", 0.3333, 1.0, 0.1649], ["Ga", 0.1667, 0.1667, 0.1649], ["Ga", 0.3333, 0.5, 0.1649], ["Ga", 0.5, 0.8333, 0.1649], ["Ga", 0.5, 0.3333, 0.1649], ["Ga", 0.6667, 0.6667, 0.1649], ["Ga", 0.8333, 1.0, 0.1649], ["Ga", 0.6667, 0.1667, 0.1649], ["Ga", 0.8333, 0.5, 0.1649], ["Ga", 0.0, 0.8333, 0.1649], ["Ga", 1.0, 0.3333, 0.1649], ["N", 0.0, 0.5, 0.1785], ["N", 0.1667, 0.8333, 0.1785], ["N", 0.0, 0.0, 0.1785], ["N", 0.1667, 0.3333, 0.1785], ["N", 0.3333, 0.6667, 0.1785], ["N", 0.3333, 0.1667, 0.1785], ["N", 0.5, 0.5, 0.1785], ["N", 0.6667, 0.8333, 0.1785], ["N", 0.5, 0.0, 0.1785], ["N", 0.6667, 0.3333, 0.1785], ["N", 0.8333, 0.6667, 0.1785], ["N", 0.8333, 0.1667, 0.1785], ["Ga", 0.0, 0.5, 0.2199], ["Ga", 0.1667, 0.8333, 0.2199], ["Ga", 0.0, 0.0, 0.2199], ["Ga", 0.1667, 0.3333, 0.2199], ["Ga", 0.3333, 0.6667, 0.2199], ["Ga", 0.3333, 0.1667, 0.2199], ["Ga", 0.5, 0.5, 0.2199], ["Ga", 0.6667, 0.8333, 0.2199], ["Ga", 0.5, 0.0, 0.2199], ["Ga", 0.6667, 0.3333, 0.2199], ["Ga", 0.8333, 0.6667, 0.2199], ["Ga", 0.8333, 0.1667, 0.2199], ["N", 0.1667, 0.6667, 0.2334], ["N", 0.3333, 1.0, 0.2334], ["N", 0.1667, 0.1667, 0.2334], ["N", 0.3333, 0.5, 0.2334], ["N", 0.5, 0.8333, 0.2334], ["N", 0.5, 0.3333, 0.2334], ["N", 0.6667, 0.6667, 0.2334], ["N", 0.8333, 1.0, 0.2334], ["N", 0.6667, 0.1667, 0.2334], ["N", 0.8333, 0.5, 0.2334], ["N", 0.0, 0.8333, 0.2334], ["N", 1.0, 0.3333, 0.2334], ["H", 0.3333, 1.0, 0.255], ["H", 0.1667, 0.1667, 0.255], ["H", 0.3333, 0.5, 0.255], ["H", 0.5, 0.8333, 0.255], ["H", 0.6667, 0.6667, 0.255], ["H", 0.6667, 0.1667, 0.255], ["H", 0.8333, 0.5, 0.255], ["H", 0.0, 0.8333, 0.255], ["H", 1.0, 0.3333, 0.255], ["P", 0.3336, 0.7659, 0.943], ["Mg", 0.0791, 0.448, 0.8425], ["O", 0.4712, 0.2182, 0.7533], ["P", 0.6135, 0.5702, 0.6844], ["O", 0.4055, 0.5846, 0.7688], ["O", 0.6863, 0.8712, 0.6306], ["Mg", 0.0176, 0.8504, 0.7176], ["Mg", 0.1489, 0.0462, 0.6572], ["O", 0.962, 0.1574, 0.756], ["O", 0.4808, 0.4857, 0.819], ["O", 0.4835, 0.9252, 0.8701], ["O", 0.147, 0.4415, 0.8019], ["O", 0.7221, 0.9415, 0.7666], ["P", 0.915, 0.5249, 0.7487], ["Mg", 0.5297, 0.6676, 0.9368], ["O", 0.8897, 0.5088, 0.9164], ["Mg", 0.6563, 0.163, 0.6894], ["P", 0.8546, 0.894, 0.9412], ["O", 0.9353, 0.3179, 0.9281], ["O", 0.2313, 0.8782, 0.8535], ["O", 0.4529, 0.0915, 0.9018], ["Mg", 0.6799, 0.0286, 0.9325], ["Mg", 0.5921, 0.3723, 0.722], ["O", 0.6898, 0.73, 0.6817], ["O", 0.8648, 0.7991, 0.9201], ["O", 0.3469, 0.0406, 0.7927], ["O", 0.5679, 0.3889, 0.923], ["O", 0.096, 0.6293, 0.8538], ["O", 0.3209, 0.4422, 0.9209], ["O", 0.7673, 0.2316, 0.7906], ["O", 0.9615, 0.9482, 0.772], ["O", 0.4608, 0.4944, 0.9635], ["P", 0.6761, 0.9981, 0.6408], ["O", 0.0211, 0.8524, 0.6766], ["Mg", 0.1426, 0.4619, 0.9209], ["O", 0.8755, 0.3635, 0.8536], ["Mg", 0.7947, 0.4437, 0.6557], ["O", 0.4962, 0.7728, 0.7183], ["O", 0.8624, 0.9349, 0.7251], ["O", 0.8444, 0.6621, 0.6341], ["Mg", 0.3669, 0.9253, 0.8206], ["O", 0.4494, 0.3801, 0.876], ["Mg", 0.4644, 0.1995, 0.9346], ["O", 0.9845, 0.5078, 0.6365], ["P", 0.8723, 0.9944, 0.7553], ["O", 0.9859, 0.9944, 0.6332], ["O", 0.9447, 0.5323, 0.7809], ["P", 0.3222, 0.3767, 0.9493], ["Mg", 0.3204, 0.4249, 0.7936], ["O", 0.6597, 0.6825, 0.8467], ["O", 0.9165, 0.9398, 0.8326], ["O", 0.5099, 0.2094, 0.6951], ["O", 0.6911, 0.1241, 0.8957], ["O", 0.1597, 0.3634, 0.6335], ["Mg", 0.9714, 0.3389, 0.7782], ["O", 0.6993, 0.4893, 0.8771], ["P", 0.5771, 0.466, 0.8962], ["Mg", 0.5554, 0.7966, 0.8538], ["Mg", 0.3224, 0.4615, 0.8772], ["Mg", 0.9104, 0.8196, 0.803], ["O", 0.9063, 0.1466, 0.8517], ["O", 0.2274, 0.3171, 0.7304], ["Mg", 0.332, 0.5077, 0.6514], ["O", 0.1883, 0.3603, 0.9635], ["O", 0.5322, 0.2824, 0.8037], ["Mg", 0.2901, 0.7478, 0.8764], ["Mg", 0.8899, 0.5229, 0.8746], ["O", 0.7593, 0.3431, 0.959], ["Mg", 0.9887, 0.3331, 0.6543], ["Mg", 0.3862, 0.5581, 0.7283], ["P", 0.2005, 0.3142, 0.6982], ["O", 0.6325, 0.322, 0.6337], ["O", 0.378, 0.6446, 0.8653], ["O", 0.2021, 0.8359, 0.633], ["Mg", 0.0289, 0.7137, 0.6511], ["O", 0.1204, 0.3962, 0.881], ["Mg", 0.2663, 0.6403, 0.7813], ["O", 0.283, 0.8472, 0.9614], ["Mg", 0.5636, 0.3447, 0.8448], ["Mg", 0.3706, 0.069, 0.7221], ["Mg", 0.7932, 0.7469, 0.8809], ["P", 0.8917, 0.4214, 0.9406], ["Mg", 0.9058, 0.2689, 0.7138], ["O", 0.1822, 0.0142, 0.73], ["O", 0.694, 0.698, 0.795], ["O", 0.0165, 0.5175, 0.961], ["O", 0.6781, 0.0313, 0.974], ["P", 0.8253, 0.9878, 0.8466], ["O", 0.9691, 0.6613, 0.7332], ["O", 0.3176, 0.2372, 0.9514], ["O", 0.8028, 0.1373, 0.6307], ["O", 0.5358, 0.5208, 0.7133], ["O", 0.5353, 0.9873, 0.631], ["P", 0.5491, 0.078, 0.8807], ["O", 0.2373, 0.6844, 0.9181], ["O", 0.3191, 0.15, 0.6337], ["Mg", 0.5583, 0.7662, 0.7842], ["O", 0.2961, 0.2363, 0.7844], ["O", 0.7503, 0.4379, 0.748], ["P", 0.3846, 0.818, 0.7236], ["O", 0.4156, 0.7974, 0.8036], ["O", 0.9723, 0.4273, 0.739], ["O", 0.6662, 0.9955, 0.6727], ["O", 0.255, 0.2334, 0.6813], ["O", 0.4858, 0.8501, 0.9321], ["O", 0.0489, 0.7726, 0.8158], ["O", 0.0445, 0.2555, 0.6908], ["O", 0.8474, 0.0177, 0.9297], ["Mg", 0.4656, 0.2791, 0.6588], ["O", 0.3627, 0.6789, 0.6343], ["P", 0.41, 0.1915, 0.7837], ["Mg", 0.76, 0.1883, 0.8316], ["O", 0.7117, 0.5088, 0.6857], ["O", 0.594, 0.6106, 0.9032], ["Mg", 0.8534, 0.8248, 0.6541], ["O", 0.5073, 0.4954, 0.6597], ["O", 0.3417, 0.8529, 0.6947], ["O", 0.7074, 0.7987, 0.9589], ["O", 0.3419, 0.6537, 0.9622], ["O", 0.7211, 0.5181, 0.8215], ["O", 0.2667, 0.6975, 0.7398], ["Mg", 0.3537, 0.832, 0.6527], ["Mg", 0.6896, 0.9124, 0.7078], ["Mg", 0.1539, 0.1388, 0.753], ["O", 0.837, 0.32, 0.6793], ["O", 0.6961, 0.965, 0.8285], ["P", 0.6364, 0.5949, 0.8202], ["O", 0.9753, 0.9435, 0.963], ["O", 0.9621, 0.7377, 0.8667], ["O", 0.495, 0.1595, 0.9734], ["Mg", 0.9115, 0.257, 0.8853], ["O", 0.4516, 0.956, 0.7409], ["O", 0.7601, 0.9073, 0.8743], ["P", 0.081, 0.7607, 0.8464], ["Mg", 0.6518, 0.0834, 0.7601], ["Mg", 0.7362, 0.3967, 0.7907], ["O", 0.2766, 0.4739, 0.6911], ["O", 0.7252, 0.1082, 0.7224], ["O", 0.5759, 0.1673, 0.8532]]}, "structure_after_r2scan": {"lattice_angstrom": [[9.567, 5.524, 0.0], [-9.567, 5.524, 0.0], [0.0, 0.0, 47.248]], "sites_fractional": [["Ga", 0.9983, 0.5032, 0.5971], ["Ga", 0.1723, 0.8353, 0.5949], ["Ga", 0.9994, 0.0011, 0.5953], ["Ga", 0.1621, 0.3323, 0.5962], ["Ga", 0.3336, 0.6685, 0.5961], ["Ga", 0.3278, 0.164, 0.5961], ["Ga", 0.5002, 0.4992, 0.5875], ["Ga", 0.6668, 0.8358, 0.5909], ["Ga", 0.5008, 0.0014, 0.5912], ["Ga", 0.6611, 0.3322, 0.5961], ["Ga", 0.8376, 0.6659, 0.5957], ["Ga", 0.8316, 0.1659, 0.5906], ["N", 0.1665, 0.6643, 0.5811], ["N", 0.3354, 0.0026, 0.5803], ["N", 0.1647, 0.1688, 0.5809], ["N", 0.3329, 0.5008, 0.5811], ["N", 0.4986, 0.8324, 0.5794], ["N", 0.4954, 0.3304, 0.5802], ["N", 0.6692, 0.6682, 0.5811], ["N", 0.8339, 0.0003, 0.5788], ["N", 0.6654, 0.1694, 0.5797], ["N", 0.83, 0.4975, 0.5811], ["N", 0.0031, 0.8342, 0.581], ["N", 0.9975, 0.3358, 0.5812], ["Ga", 0.166, 0.666, 0.5399], ["Ga", 0.3326, 0.0001, 0.5391], ["Ga", 0.1663, 0.1671, 0.5399], ["Ga", 0.3312, 0.5, 0.539], ["Ga", 0.4987, 0.8326, 0.5385], ["Ga", 0.4993, 0.3306, 0.5387], ["Ga", 0.6692, 0.6679, 0.5384], ["Ga", 0.835, 0.0007, 0.5382], ["Ga", 0.6665, 0.1678, 0.5386], ["Ga", 0.8334, 0.4995, 0.54], ["Ga", 0.001, 0.8338, 0.5399], ["Ga", 0.0005, 0.3352, 0.5396], ["N", 0.0, 0.5, 0.5253], ["N", 0.1667, 0.8333, 0.5253], ["N", 0.0, 0.0, 0.5253], ["N", 0.1667, 0.3333, 0.5253], ["N", 0.3333, 0.6667, 0.5253], ["N", 0.3333, 0.1667, 0.5253], ["N", 0.5, 0.5, 0.5253], ["N", 0.6667, 0.8333, 0.5253], ["N", 0.5, 0.0, 0.5253], ["N", 0.6667, 0.3333, 0.5253], ["N", 0.8333, 0.6667, 0.5253], ["N", 0.8333, 0.1667, 0.5253], ["Ga", 0.0, 0.5, 0.4839], ["Ga", 0.1667, 0.8333, 0.4839], ["Ga", 0.0, 0.0, 0.4839], ["Ga", 0.1667, 0.3333, 0.4839], ["Ga", 0.3333, 0.6667, 0.4839], ["Ga", 0.3333, 0.1667, 0.4839], ["Ga", 0.5, 0.5, 0.4839], ["Ga", 0.6667, 0.8333, 0.4839], ["Ga", 0.5, 0.0, 0.4839], ["Ga", 0.6667, 0.3333, 0.4839], ["Ga", 0.8333, 0.6667, 0.4839], ["Ga", 0.8333, 0.1667, 0.4839], ["N", 0.1667, 0.6667, 0.4703], ["N", 0.3333, 1.0, 0.4703], ["N", 0.1667, 0.1667, 0.4703], ["N", 0.3333, 0.5, 0.4703], ["N", 0.5, 0.8333, 0.4703], ["N", 0.5, 0.3333, 0.4703], ["N", 0.6667, 0.6667, 0.4703], ["N", 0.8333, 1.0, 0.4703], ["N", 0.6667, 0.1667, 0.4703], ["N", 0.8333, 0.5, 0.4703], ["N", 0.0, 0.8333, 0.4703], ["N", 1.0, 0.3333, 0.4703], ["Ga", 0.1667, 0.6667, 0.4289], ["Ga", 0.3333, 1.0, 0.4289], ["Ga", 0.1667, 0.1667, 0.4289], ["Ga", 0.3333, 0.5, 0.4289], ["Ga", 0.5, 0.8333, 0.4289], ["Ga", 0.5, 0.3333, 0.4289], ["Ga", 0.6667, 0.6667, 0.4289], ["Ga", 0.8333, 1.0, 0.4289], ["Ga", 0.6667, 0.1667, 0.4289], ["Ga", 0.8333, 0.5, 0.4289], ["Ga", 0.0, 0.8333, 0.4289], ["Ga", 1.0, 0.3333, 0.4289], ["N", 0.0, 0.5, 0.4154], ["N", 0.1667, 0.8333, 0.4154], ["N", 0.0, 0.0, 0.4154], ["N", 0.1667, 0.3333, 0.4154], ["N", 0.3333, 0.6667, 0.4154], ["N", 0.3333, 0.1667, 0.4154], ["N", 0.5, 0.5, 0.4154], ["N", 0.6667, 0.8333, 0.4154], ["N", 0.5, 0.0, 0.4154], ["N", 0.6667, 0.3333, 0.4154], ["N", 0.8333, 0.6667, 0.4154], ["N", 0.8333, 0.1667, 0.4154], ["Ga", 0.0, 0.5, 0.374], ["Ga", 0.1667, 0.8333, 0.374], ["Ga", 0.0, 0.0, 0.374], ["Ga", 0.1667, 0.3333, 0.374], ["Ga", 0.3333, 0.6667, 0.374], ["Ga", 0.3333, 0.1667, 0.374], ["Ga", 0.5, 0.5, 0.374], ["Ga", 0.6667, 0.8333, 0.374], ["Ga", 0.5, 0.0, 0.374], ["Ga", 0.6667, 0.3333, 0.374], ["Ga", 0.8333, 0.6667, 0.374], ["Ga", 0.8333, 0.1667, 0.374], ["N", 0.1667, 0.6667, 0.3604], ["N", 0.3333, 1.0, 0.3604], ["N", 0.1667, 0.1667, 0.3604], ["N", 0.3333, 0.5, 0.3604], ["N", 0.5, 0.8333, 0.3604], ["N", 0.5, 0.3333, 0.3604], ["N", 0.6667, 0.6667, 0.3604], ["N", 0.8333, 1.0, 0.3604], ["N", 0.6667, 0.1667, 0.3604], ["N", 0.8333, 0.5, 0.3604], ["N", 0.0, 0.8333, 0.3604], ["N", 1.0, 0.3333, 0.3604], ["H", 0.3333, 1.0, 0.3388], ["H", 0.1667, 0.1667, 0.3388], ["H", 0.3333, 0.5, 0.3388], ["H", 0.5, 0.8333, 0.3388], ["H", 0.6667, 0.6667, 0.3388], ["H", 0.6667, 0.1667, 0.3388], ["H", 0.8333, 0.5, 0.3388], ["H", 0.0, 0.8333, 0.3388], ["H", 1.0, 0.3333, 0.3388], ["Ga", 0.9974, 0.4973, 0.9998], ["Ga", 0.1822, 0.8312, 0.9993], ["Ga", 0.0025, 0.9969, 1.0], ["Ga", 0.1633, 0.3298, 0.0023], ["Ga", 0.3358, 0.6652, 0.0019], ["Ga", 0.3511, 0.1663, 0.9983], ["Ga", 0.4982, 0.5023, 0.0026], ["Ga", 0.6711, 0.852, 0.9954], ["Ga", 0.5146, 0.0201, 0.996], ["Ga", 0.6607, 0.3236, 0.9958], ["Ga", 0.8339, 0.6682, 0.0057], ["Ga", 0.8149, 0.1536, 0.0002], ["N", 0.1659, 0.6607, 0.0134], ["N", 0.3345, 0.9959, 0.0143], ["N", 0.1737, 0.164, 0.0115], ["N", 0.3304, 0.4982, 0.0154], ["N", 0.5009, 0.8364, 0.012], ["N", 0.5051, 0.3403, 0.0132], ["N", 0.6673, 0.6734, 0.0124], ["N", 0.8391, 0.9997, 0.0137], ["N", 0.6692, 0.1771, 0.0161], ["N", 0.8304, 0.4985, 0.0126], ["N", 0.0095, 0.8309, 0.0125], ["N", 0.9919, 0.3256, 0.012], ["Ga", 0.1666, 0.6664, 0.0549], ["Ga", 0.3344, 0.9998, 0.0547], ["Ga", 0.1686, 0.1658, 0.0541], ["Ga", 0.3329, 0.5003, 0.056], ["Ga", 0.5014, 0.8357, 0.0536], ["Ga", 0.5015, 0.3334, 0.0545], ["Ga", 0.6655, 0.6686, 0.0548], ["Ga", 0.8332, 0.9996, 0.0547], ["Ga", 0.6659, 0.1676, 0.0556], ["Ga", 0.8315, 0.4971, 0.0546], ["Ga", 0.0033, 0.8344, 0.055], ["Ga", 0.9974, 0.3313, 0.0544], ["N", 0.0, 0.5, 0.0685], ["N", 0.1667, 0.8333, 0.0685], ["N", 0.0, 0.0, 0.0685], ["N", 0.1667, 0.3333, 0.0685], ["N", 0.3333, 0.6667, 0.0685], ["N", 0.3333, 0.1667, 0.0685], ["N", 0.5, 0.5, 0.0685], ["N", 0.6667, 0.8333, 0.0685], ["N", 0.5, 0.0, 0.0685], ["N", 0.6667, 0.3333, 0.0685], ["N", 0.8333, 0.6667, 0.0685], ["N", 0.8333, 0.1667, 0.0685], ["Ga", 0.0, 0.5, 0.1099], ["Ga", 0.1667, 0.8333, 0.1099], ["Ga", 0.0, 0.0, 0.1099], ["Ga", 0.1667, 0.3333, 0.1099], ["Ga", 0.3333, 0.6667, 0.1099], ["Ga", 0.3333, 0.1667, 0.1099], ["Ga", 0.5, 0.5, 0.1099], ["Ga", 0.6667, 0.8333, 0.1099], ["Ga", 0.5, 0.0, 0.1099], ["Ga", 0.6667, 0.3333, 0.1099], ["Ga", 0.8333, 0.6667, 0.1099], ["Ga", 0.8333, 0.1667, 0.1099], ["N", 0.1667, 0.6667, 0.1235], ["N", 0.3333, 1.0, 0.1235], ["N", 0.1667, 0.1667, 0.1235], ["N", 0.3333, 0.5, 0.1235], ["N", 0.5, 0.8333, 0.1235], ["N", 0.5, 0.3333, 0.1235], ["N", 0.6667, 0.6667, 0.1235], ["N", 0.8333, 1.0, 0.1235], ["N", 0.6667, 0.1667, 0.1235], ["N", 0.8333, 0.5, 0.1235], ["N", 0.0, 0.8333, 0.1235], ["N", 1.0, 0.3333, 0.1235], ["Ga", 0.1667, 0.6667, 0.1649], ["Ga", 0.3333, 1.0, 0.1649], ["Ga", 0.1667, 0.1667, 0.1649], ["Ga", 0.3333, 0.5, 0.1649], ["Ga", 0.5, 0.8333, 0.1649], ["Ga", 0.5, 0.3333, 0.1649], ["Ga", 0.6667, 0.6667, 0.1649], ["Ga", 0.8333, 1.0, 0.1649], ["Ga", 0.6667, 0.1667, 0.1649], ["Ga", 0.8333, 0.5, 0.1649], ["Ga", 0.0, 0.8333, 0.1649], ["Ga", 1.0, 0.3333, 0.1649], ["N", 0.0, 0.5, 0.1785], ["N", 0.1667, 0.8333, 0.1785], ["N", 0.0, 0.0, 0.1785], ["N", 0.1667, 0.3333, 0.1785], ["N", 0.3333, 0.6667, 0.1785], ["N", 0.3333, 0.1667, 0.1785], ["N", 0.5, 0.5, 0.1785], ["N", 0.6667, 0.8333, 0.1785], ["N", 0.5, 0.0, 0.1785], ["N", 0.6667, 0.3333, 0.1785], ["N", 0.8333, 0.6667, 0.1785], ["N", 0.8333, 0.1667, 0.1785], ["Ga", 0.0, 0.5, 0.2199], ["Ga", 0.1667, 0.8333, 0.2199], ["Ga", 0.0, 0.0, 0.2199], ["Ga", 0.1667, 0.3333, 0.2199], ["Ga", 0.3333, 0.6667, 0.2199], ["Ga", 0.3333, 0.1667, 0.2199], ["Ga", 0.5, 0.5, 0.2199], ["Ga", 0.6667, 0.8333, 0.2199], ["Ga", 0.5, 0.0, 0.2199], ["Ga", 0.6667, 0.3333, 0.2199], ["Ga", 0.8333, 0.6667, 0.2199], ["Ga", 0.8333, 0.1667, 0.2199], ["N", 0.1667, 0.6667, 0.2334], ["N", 0.3333, 1.0, 0.2334], ["N", 0.1667, 0.1667, 0.2334], ["N", 0.3333, 0.5, 0.2334], ["N", 0.5, 0.8333, 0.2334], ["N", 0.5, 0.3333, 0.2334], ["N", 0.6667, 0.6667, 0.2334], ["N", 0.8333, 1.0, 0.2334], ["N", 0.6667, 0.1667, 0.2334], ["N", 0.8333, 0.5, 0.2334], ["N", 0.0, 0.8333, 0.2334], ["N", 1.0, 0.3333, 0.2334], ["H", 0.3333, 1.0, 0.255], ["H", 0.1667, 0.1667, 0.255], ["H", 0.3333, 0.5, 0.255], ["H", 0.5, 0.8333, 0.255], ["H", 0.6667, 0.6667, 0.255], ["H", 0.6667, 0.1667, 0.255], ["H", 0.8333, 0.5, 0.255], ["H", 0.0, 0.8333, 0.255], ["H", 1.0, 0.3333, 0.255], ["P", 0.3279, 0.7675, 0.9428], ["Mg", 0.0699, 0.4498, 0.8427], ["O", 0.4687, 0.2177, 0.7534], ["P", 0.6106, 0.5733, 0.6847], ["O", 0.3994, 0.5921, 0.7697], ["O", 0.6853, 0.8725, 0.6307], ["Mg", 0.0133, 0.8545, 0.7178], ["Mg", 0.1461, 0.0538, 0.6582], ["O", 0.9546, 0.168, 0.7552], ["O", 0.4742, 0.4853, 0.8184], ["O", 0.4659, 0.9236, 0.8686], ["O", 0.141, 0.4439, 0.8025], ["O", 0.7151, 0.9517, 0.7671], ["P", 0.9122, 0.5309, 0.7485], ["Mg", 0.5235, 0.6628, 0.9353], ["O", 0.8788, 0.5138, 0.9165], ["Mg", 0.6528, 0.1664, 0.6892], ["P", 0.85, 0.8997, 0.9404], ["O", 0.9221, 0.3208, 0.928], ["O", 0.2165, 0.8795, 0.8546], ["O", 0.4336, 0.0867, 0.9007], ["Mg", 0.6717, 0.0269, 0.9311], ["Mg", 0.5886, 0.3741, 0.7223], ["O", 0.688, 0.7333, 0.6823], ["O", 0.862, 0.81, 0.9185], ["O", 0.3524, 0.0455, 0.7944], ["O", 0.5548, 0.3819, 0.9224], ["O", 0.0848, 0.6303, 0.8534], ["O", 0.317, 0.4486, 0.9209], ["O", 0.7643, 0.2388, 0.7904], ["O", 0.9563, 0.9663, 0.7747], ["O", 0.4561, 0.4931, 0.9633], ["P", 0.6746, 0.999, 0.6411], ["O", 0.0189, 0.8585, 0.6767], ["Mg", 0.1324, 0.4612, 0.9212], ["O", 0.8651, 0.3633, 0.8531], ["Mg", 0.7925, 0.446, 0.6559], ["O", 0.4896, 0.7749, 0.7193], ["O", 0.8572, 0.939, 0.7269], ["O", 0.8449, 0.6671, 0.6342], ["Mg", 0.3755, 0.9404, 0.8251], ["O", 0.4346, 0.3782, 0.8759], ["Mg", 0.4483, 0.1929, 0.9339], ["O", 0.9817, 0.5089, 0.6363], ["P", 0.8661, 0.005, 0.7563], ["O", 0.9846, 0.9974, 0.6331], ["O", 0.9442, 0.5387, 0.7806], ["P", 0.3164, 0.3783, 0.9489], ["Mg", 0.3139, 0.427, 0.7934], ["O", 0.6439, 0.6819, 0.8468], ["O", 0.8958, 0.929, 0.8377], ["O", 0.5057, 0.2113, 0.6951], ["O", 0.6733, 0.1233, 0.8952], ["O", 0.1568, 0.3652, 0.6335], ["Mg", 0.9678, 0.3458, 0.778], ["O", 0.6811, 0.4694, 0.8758], ["P", 0.5661, 0.4591, 0.8954], ["Mg", 0.5269, 0.7897, 0.8495], ["Mg", 0.3084, 0.458, 0.8771], ["Mg", 0.9006, 0.8301, 0.8047], ["O", 0.892, 0.1431, 0.8537], ["O", 0.2246, 0.3215, 0.7309], ["Mg", 0.3287, 0.509, 0.6519], ["O", 0.1832, 0.3639, 0.9633], ["O", 0.533, 0.2901, 0.8031], ["Mg", 0.2743, 0.7453, 0.877], ["Mg", 0.8766, 0.522, 0.874], ["O", 0.7501, 0.35, 0.9592], ["Mg", 0.9869, 0.3368, 0.6549], ["Mg", 0.3829, 0.5613, 0.7292], ["P", 0.198, 0.3194, 0.6988], ["O", 0.6301, 0.3252, 0.6337], ["O", 0.3617, 0.6413, 0.8664], ["O", 0.2014, 0.8358, 0.633], ["Mg", 0.0285, 0.7198, 0.6518], ["O", 0.1076, 0.3951, 0.8817], ["Mg", 0.2618, 0.6473, 0.7835], ["O", 0.2775, 0.8476, 0.9617], ["Mg", 0.5491, 0.344, 0.8439], ["Mg", 0.3643, 0.0715, 0.7222], ["Mg", 0.7843, 0.7566, 0.8796], ["P", 0.8815, 0.426, 0.9404], ["Mg", 0.9022, 0.2706, 0.7144], ["O", 0.1766, 0.0186, 0.7302], ["O", 0.6861, 0.7049, 0.7953], ["O", 0.0081, 0.5204, 0.9608], ["O", 0.6744, 0.034, 0.9731], ["P", 0.8053, 0.9849, 0.8491], ["O", 0.9645, 0.6667, 0.7329], ["O", 0.3067, 0.2368, 0.9505], ["O", 0.8003, 0.1381, 0.6307], ["O", 0.5317, 0.5232, 0.7135], ["O", 0.5335, 0.9875, 0.6312], ["P", 0.5318, 0.0753, 0.8799], ["O", 0.2266, 0.6831, 0.9188], ["O", 0.3159, 0.1546, 0.634], ["Mg", 0.5539, 0.7745, 0.7846], ["O", 0.294, 0.2369, 0.7844], ["O", 0.7476, 0.4436, 0.7481], ["P", 0.378, 0.8205, 0.7246], ["O", 0.4143, 0.7981, 0.8086], ["O", 0.969, 0.434, 0.7383], ["O", 0.6657, 0.9972, 0.6729], ["O", 0.2547, 0.2413, 0.6816], ["O", 0.4766, 0.8545, 0.9308], ["O", 0.035, 0.7765, 0.8165], ["O", 0.042, 0.2582, 0.6912], ["O", 0.8461, 0.0269, 0.9301], ["Mg", 0.4635, 0.283, 0.6591], ["O", 0.3607, 0.6798, 0.6343], ["P", 0.4094, 0.194, 0.784], ["Mg", 0.7513, 0.1887, 0.831], ["O", 0.7071, 0.5099, 0.6857], ["O", 0.5951, 0.6079, 0.9028], ["Mg", 0.8509, 0.8285, 0.6545], ["O", 0.5053, 0.5006, 0.6597], ["O", 0.335, 0.852, 0.6953], ["O", 0.7004, 0.8017, 0.9574], ["O", 0.3424, 0.6583, 0.9618], ["O", 0.7178, 0.5269, 0.8213], ["O", 0.2604, 0.7042, 0.7415], ["Mg", 0.3519, 0.8321, 0.6534], ["Mg", 0.6836, 0.9151, 0.709], ["Mg", 0.1488, 0.1416, 0.7535], ["O", 0.8343, 0.3223, 0.6793], ["O", 0.6863, 0.9682, 0.8287], ["P", 0.6286, 0.5983, 0.8201], ["O", 0.9676, 0.9423, 0.9627], ["O", 0.9476, 0.7329, 0.8672], ["O", 0.4864, 0.1569, 0.9728], ["Mg", 0.8991, 0.2598, 0.8853], ["O", 0.4464, 0.9602, 0.7411], ["O", 0.7295, 0.9045, 0.8762], ["P", 0.0681, 0.7614, 0.8467], ["Mg", 0.6456, 0.0949, 0.76], ["Mg", 0.737, 0.4066, 0.7912], ["O", 0.2725, 0.479, 0.6916], ["O", 0.7186, 0.1123, 0.7224], ["O", 0.5574, 0.1617, 0.852]]}, "definitions": "The barrier for holes is the channel's valence edge less the insulator's, and that for electrons is the insulator's conduction edge less the channel's. By our own rule, the glass's valence edge passes over one filled level for every 20 anions, which in oxides usually puts it 0.2 to 0.7 eV under the highest, and with nitrogen can put it further. Its conduction edge passes over up to as many empty levels that are spread over fewer than ten atoms.", "run_times": ["r²SCAN and HSE06 on the channel's crystal (4 atoms): 11 s on 16 vCPUs (Intel Xeon).", "melt, quench and vibrations of the glass with PET-MAD, 6 runs (115 atoms): 2,301 to 2,423 s each on 4 vCPUs (AMD EPYC).", "r²SCAN relaxation of the glass in the DFT code, 6 runs (115 atoms): 158 to 1,501 s each on 16 vCPUs (Intel Xeon).", "levels of the glass in the DFT code, once with HSE06 and twice with dielectric-dependent PBE0, 6 runs (115 atoms): 297 to 558 s each on 16 vCPUs (Intel Xeon).", "melt and quench of the insulator on the channel with PET-MAD, 10 runs (307 atoms): 1,488 to 4,299 s each on 16 vCPUs (AMD EPYC).", "r²SCAN relaxation of the stack in the DFT code, 10 runs (397 atoms): 454 to 1,631 s each on 16 vCPUs (Intel Xeon)."]}